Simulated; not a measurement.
{"material": "amorphous Si₇₇Ti₁₂P₁₁ oxide", "family": "silicate glasses and oxynitrides", "design": {"base": "Si", "second": "Ti", "second_percent": 12, "third": "P", "third_percent": 11, "fourth": null, "fourth_percent": 0, "nitrogen": 0}, "nominal_atomic_percent": {"O": 67.27, "P": 3.6, "Si": 25.2, "Ti": 3.93}, "method": "The learned potential PET-MAD-S 1.6 cooled 6 melts of about 101 atoms (starting temperature 4200 to 4500 K) at 93 to 99 K/ps, with its pressure corrected to DFT's, to 45% of their starting temperature, and then to 300 K in a few ps. r²SCAN+rVV10 then relaxed each glass's atoms and volume at 0 K. Springs kept the hot anions from pairing. So fast a quench leaves more disorder than a real glass has, and the composition may really crystallise or unmix. VASP then calculated the cells in r²SCAN+rVV10 at one k-point, without spin. A cell counts as relaxed if no force is over 0.15 eV/Å. A learned potential proposes how the ions follow a strain or a field, and directions in which it slides are pinned. That can leave one cell's modulus a fifth too high. The moduli are Voigt's averages, an upper bound. Neighbours are counted within 1.32 times the cation's usual distance to its three nearest anions, and their means are over the cations. The mean bond length averages each kind of bond's median. The formation energy is from the elements' crystals and molecules, whose runs had their own cutoff and k-meshes, with no correction. The electrons' responses are plain r²SCAN's. The spectrum is of independent electrons on a finer mesh, with the empty bands raised by HSE06's shift. Tauc's line is fitted where α is 30,000 to 100,000 per cm, and no gap is given where it ends well below the cells' lowest transitions. The index is at 633 nm, from ε∞ in a finite field, with that spectrum's dispersion.", "check_against_measurements": {"summary": "Against measurements on dense films and bulk glasses of oxides and oxynitrides, this method's mean error, and its root-mean-square error in a change, were: density 1% low and 5% (45 cases); Young's modulus 18% low and 21% (29 cases); index 1% high and 3% (34 cases); dielectric constant κ 3% low and 37% (76 cases); Tauc gap 13% low and 23% (31 cases, and 1 with no value). Over amorphous materials of all sorts, they were 1% high and 2% for 50 bond lengths, and 1% high and 13% for 53 coordination numbers. No formation energy or thermal conductivity was compared.", "properties": {"density": {"bar": "met", "least_change_taken_as_resolved": "12%"}, "Young's modulus": {"bar": "missed, with an error in a change of 21% (23% among films), against a bar of 11% and 64% for predicting no change", "least_change_taken_as_resolved": "26%"}, "refractive index": {"bar": "missed, with an error in a change of 4.1% among films, against a bar of 3.5% and 19% for predicting no change", "least_change_taken_as_resolved": "7%"}, "dielectric constant κ": {"bar": "missed, with an error in a change of 37% (45% among films), against a bar of 15% and 90% for predicting no change", "least_change_taken_as_resolved": "57%"}, "Tauc gap": {"bar": "missed, with an error in a change of 23%, against a bar of 9% and 39% for predicting no change", "least_change_taken_as_resolved": "26%"}, "mean bond length": {"bar": "missed, with an error in a change of 2.7% among films, against a bar of 2% and 22% for predicting no change", "least_change_taken_as_resolved": "4%"}, "mean coordination number": {"bar": "missed, with an error in a change of 13% (15% among films), against a bar of 10% and 69% for predicting no change", "least_change_taken_as_resolved": "17%"}}}, "density_g_per_cm3": {"mean": 2.355, "standard_error": 0.031, "cells": 6}, "youngs_modulus_gpa": {"mean": 59.657, "standard_error": 2.781, "cells": 6}, "refractive_index": {"mean": 1.536, "standard_error": 0.014, "cells": 4}, "static_dielectric_constant": {"mean": 4.523, "standard_error": 0.137, "cells": 4}, "tauc_gap_ev": {"mean": 5.176, "standard_error": 0.097, "cells": 4}, "mean_coordination": {"mean": 4.086, "standard_error": 0.012, "cells": 6}, "mean_bond_length_angstrom": {"mean": 1.643, "standard_error": 0.003, "cells": 6}, "formation_energy_ev_per_atom": {"mean": -2.921, "standard_error": 0.01, "cells": 6}, "reuss_lower_bound_on_youngs_modulus_gpa": 45.064, "neighbours": {"O": {"P": {"number": 0.216, "median_distance_angstrom": 1.545}, "Si": {"number": 1.496, "median_distance_angstrom": 1.619}, "Ti": {"number": 0.275, "median_distance_angstrom": 1.85}}, "P": {"O": {"number": 4.0, "median_distance_angstrom": 1.545}}, "Si": {"O": {"number": 4.007, "median_distance_angstrom": 1.619}}, "Ti": {"O": {"number": 4.667, "median_distance_angstrom": 1.85}}}, "spectrum": {"note": "Near and below the gap it includes the defect states that so fast a quench leaves.", "photon_energy_ev": [4.2, 4.7, 5.2, 5.7, 6.2, 6.7, 7.2, 7.7, 8.2], "epsilon_2": [0.0, 0.002, 0.034, 0.253, 0.803, 0.776, 0.694, 0.688, 0.731]}, "notes_on_the_results": {"remarks": ["HSE06's highest filled and lowest empty levels at Γ, which may be a defect's, lie 5.19, 4.47, 4.37, 4.72 eV apart in the cells. It puts the six levels on each side of the gap 1.34 eV further apart, on average, than r²SCAN does.", "Tauc's line is fitted to the cells' mean r²SCAN spectrum of independent electrons, raised by that much, where α is 30,000 to 100,000 cm⁻¹. α first reaches 10,000 cm⁻¹ at 5.35 eV and 100,000 cm⁻¹ at 6.05 eV.", "The cells' own indices are 1.535, 1.536, 1.502, 1.569, and those cells' mean density is 2.334 g/cm³."]}, "run_times": ["melt and quench on the learned potential PET-MAD-S 1.6 (with VASP's single points, to correct its pressure), 6 runs (100 to 101 atoms): 6,220 to 9,003 s each on 4 vCPUs (AMD EPYC).", "r²SCAN+rVV10 relaxation in VASP, 6 runs (100 to 101 atoms): 393 to 1,354 s each on 16 vCPUs (AMD EPYC, Intel Xeon).", "r²SCAN response to a field in VASP, 4 runs (100 to 101 atoms): 845 to 2,644 s each on 16 vCPUs (AMD EPYC, Intel Xeon).", "r²SCAN response to a field in VASP (again, by damped steps, as the Born charges had missed their sum rule), 3 runs (100 to 101 atoms): 1,077 to 2,453 s each on 16 vCPUs (AMD EPYC, Intel Xeon).", "r²SCAN+rVV10 force constants in VASP, 4 runs (100 to 101 atoms): 488 to 1,063 s each on 16 vCPUs (AMD EPYC, Intel Xeon).", "r²SCAN+rVV10 elastic constants in VASP, 6 runs (100 to 101 atoms): 833 to 1,657 s each on 16 vCPUs (AMD EPYC, Intel Xeon).", "HSE06 levels in VASP, 4 runs (100 to 101 atoms): 144 to 193 s each on 16 vCPUs (AMD EPYC, Intel Xeon).", "r²SCAN optical spectrum in VASP, 4 runs (100 to 101 atoms): 441 to 672 s each on 16 vCPUs (AMD EPYC, Intel Xeon)."]}